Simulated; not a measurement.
{"material": "amorphous Ta₅₁Ga₄₉ oxide", "family": "optical oxide films and glasses", "design": {"base": "Ta", "second": "Ga", "second_percent": 49, "third": null, "third_percent": 0, "fourth": null, "fourth_percent": 0}, "nominal_atomic_percent": {"Ga": 16.28, "O": 66.78, "Ta": 16.94}, "method": "One cell of this glass, which learned potentials quenched from the melt and DFT then relaxed. One cell's values scatter about the glass's. Springs kept the hot anions from pairing. So fast a quench leaves more disorder than a real glass has, and the composition may really crystallise or unmix. VASP then calculated the cells in r²SCAN+rVV10 at one k-point, without spin. A cell counts as relaxed if no force is over 0.15 eV/Å. A learned potential proposes how the ions follow a strain or a field, and directions in which it slides are pinned. That can leave one cell's modulus a fifth too high. The moduli are Voigt's averages, an upper bound. Neighbours are counted within 1.32 times the cation's usual distance to its three nearest anions, and their means are over the cations. The mean bond length averages each kind of bond's median. The formation energy is from the elements' crystals and molecules, whose runs had their own cutoff and k-meshes, with no correction. The electrons' responses are plain r²SCAN's. The spectrum is of independent electrons on a finer mesh, with the empty bands raised by HSE06's shift. Tauc's line is fitted where α is 30,000 to 200,000 per cm, and no gap is given where it ends well below the cells' lowest transitions. The index is at 633 nm, from ε∞ in a finite field, with that spectrum's dispersion.", "check_against_measurements": {"summary": "Against measurements on dense films and bulk glasses of oxides and oxynitrides, this method's mean error, and its root-mean-square error in a change, were: density 1% low and 5% (45 cases); Young's modulus 18% low and 21% (29 cases); index 1% high and 3% (34 cases); dielectric constant κ 3% low and 37% (76 cases); Tauc gap 13% low and 23% (31 cases, and 1 with no value). Over amorphous materials of all sorts, they were 1% high and 2% for 50 bond lengths, and 1% high and 13% for 53 coordination numbers. No formation energy or thermal conductivity was compared.", "properties": {"density": {"bar": "met", "least_change_taken_as_resolved": "12%"}, "Young's modulus": {"bar": "missed, with an error in a change of 21% (23% among films), against a bar of 11% and 64% for predicting no change", "least_change_taken_as_resolved": "26%"}, "refractive index": {"bar": "missed, with an error in a change of 4.1% among films, against a bar of 3.5% and 19% for predicting no change", "least_change_taken_as_resolved": "7%"}, "dielectric constant κ": {"bar": "missed, with an error in a change of 37% (45% among films), against a bar of 15% and 90% for predicting no change", "least_change_taken_as_resolved": "57%"}, "Tauc gap": {"bar": "missed, with an error in a change of 23%, against a bar of 9% and 39% for predicting no change", "least_change_taken_as_resolved": "26%"}, "mean bond length": {"bar": "missed, with an error in a change of 2.7% among films, against a bar of 2% and 22% for predicting no change", "least_change_taken_as_resolved": "4%"}, "mean coordination number": {"bar": "missed, with an error in a change of 13% (15% among films), against a bar of 10% and 69% for predicting no change", "least_change_taken_as_resolved": "17%"}}}, "atoms_in_the_cell": {"Ga": 16, "O": 69, "Ta": 18}, "density_g_per_cm3": 6.789, "youngs_modulus_gpa": 89.583, "mean_coordination": 5.059, "mean_bond_length_angstrom": 1.927, "formation_energy_ev_per_atom": -2.608, "bulk_modulus_gpa": 86.826, "shear_modulus_gpa": 33.728, "failures": [], "structure_from_the_learned_potential": {"cubic_cell_side_angstrom": 11.122, "positions_angstrom": {"Ga": [[3.175, 0.509, 10.442], [0.864, 3.731, 2.09], [4.416, 4.014, 3.748], [7.666, 2.208, 4.201], [6.346, 1.968, 0.751], [0.942, 8.92, 10.021], [2.617, 1.469, 2.651], [1.166, 7.689, 6.707], [4.832, 0.589, 4.347], [1.104, 4.385, 7.095], [3.283, 9.53, 8.412], [10.4, 7.007, 4.696], [8.294, 5.839, 0.617], [2.368, 6.466, 9.229], [1.583, 10.522, 4.876], [8.642, 8.441, 2.694]], "O": [[10.682, 3.262, 0.955], [2.494, 3.175, 1.359], [1.379, 0.707, 1.4], [7.429, 7.107, 2.56], [2.172, 1.756, 9.66], [0.919, 0.918, 5.809], [7.239, 3.814, 4.929], [7.484, 8.317, 6.706], [8.404, 9.536, 4.164], [9.482, 6.549, 8.374], [7.918, 2.49, 11.102], [1.032, 6.403, 4.998], [2.463, 10.909, 7.524], [1.879, 7.846, 2.562], [6.822, 0.738, 4.846], [8.605, 0.118, 9.697], [1.249, 7.152, 10.704], [5.355, 6.161, 7.412], [4.706, 8.793, 7.654], [4.974, 2.799, 11.002], [4.307, 8.336, 1.602], [9.445, 2.432, 3.544], [7.163, 2.134, 2.398], [0.679, 5.524, 2.029], [4.246, 2.186, 3.324], [10.406, 7.947, 3.052], [7.943, 8.645, 9.421], [5.814, 4.76, 2.863], [8.389, 4.576, 2.016], [7.833, 4.847, 7.316], [0.016, 3.756, 5.691], [6.463, 6.256, 5.181], [10.987, 4.154, 8.408], [1.79, 6.031, 7.462], [9.724, 6.972, 0.738], [4.097, 7.444, 5.06], [4.128, 5.568, 0.853], [1.896, 8.254, 8.363], [3.813, 0.402, 1.033], [5.556, 10.561, 2.996], [2.991, 0.033, 3.862], [3.061, 5.267, 3.473], [1.861, 8.809, 5.384], [6.396, 0.136, 0.406], [4.008, 7.202, 9.82], [10.891, 1.016, 8.304], [4.606, 4.088, 5.537], [1.104, 2.495, 3.457], [4.584, 0.426, 9.161], [9.638, 0.809, 1.408], [7.033, 0.431, 7.445], [2.588, 9.9, 10.14], [10.578, 9.11, 8.973], [4.498, 0.96, 6.148], [9.114, 5.83, 4.432], [0.116, 10.762, 3.656], [6.656, 6.332, 11.082], [5.805, 9.54, 5.38], [9.052, 10.203, 6.993], [0.277, 9.281, 0.696], [8.648, 2.659, 8.439], [2.695, 4.685, 9.741], [8.635, 9.484, 1.157], [5.975, 8.991, 11.076], [8.84, 4.778, 10.37], [5.725, 3.111, 7.778], [2.214, 2.939, 7.156], [10.458, 7.912, 6.335], [9.334, 1.504, 6.0]], "Ta": [[9.043, 0.954, 7.948], [7.552, 10.169, 5.654], [1.573, 1.365, 7.886], [7.391, 5.494, 3.645], [11.05, 10.826, 1.811], [3.568, 4.005, 0.077], [5.54, 7.78, 6.326], [5.396, 1.292, 7.689], [10.828, 2.15, 4.924], [9.21, 8.328, 7.956], [7.741, 9.955, 10.734], [6.101, 4.649, 6.526], [9.194, 4.597, 8.608], [5.048, 7.178, 0.2], [5.007, 10.105, 1.366], [2.579, 6.953, 4.037], [0.339, 7.205, 1.373], [8.988, 2.714, 1.456]]}}, "structure_relaxed_by_dft": {"cubic_cell_side_angstrom": 11.024, "positions_angstrom": {"Ga": [[3.374, 0.582, 10.424], [0.901, 3.771, 2.136], [4.303, 3.92, 3.657], [7.583, 2.231, 4.14], [6.237, 1.85, 0.735], [0.967, 8.986, 9.921], [2.54, 1.351, 2.569], [1.215, 7.727, 6.672], [4.785, 0.552, 4.28], [1.176, 4.4, 6.9], [3.411, 9.557, 8.478], [10.382, 7.424, 4.538], [8.254, 5.73, 0.559], [2.385, 6.485, 9.136], [1.529, 10.543, 4.933], [8.515, 8.093, 2.577]], "O": [[10.624, 3.189, 1.006], [2.408, 3.041, 1.285], [1.158, 0.482, 1.585], [6.977, 7.034, 2.264], [2.389, 1.936, 9.671], [0.967, 1.023, 5.942], [7.3, 3.907, 4.808], [7.442, 8.234, 6.658], [8.281, 9.333, 4.07], [9.557, 6.457, 8.243], [7.779, 2.493, 10.985], [0.96, 6.462, 4.794], [2.469, 10.938, 7.642], [1.881, 7.852, 2.435], [6.774, 0.728, 4.741], [8.395, 0.07, 9.609], [1.15, 7.123, 10.557], [5.299, 6.068, 7.367], [4.696, 8.651, 7.656], [4.777, 2.375, 10.76], [4.306, 7.975, 1.767], [9.349, 2.429, 3.495], [7.034, 2.145, 2.364], [0.634, 5.551, 1.96], [4.216, 2.115, 3.214], [10.492, 8.464, 2.901], [7.889, 8.431, 9.392], [5.648, 4.82, 2.79], [8.31, 4.539, 2.047], [7.843, 4.796, 7.244], [0.052, 3.743, 5.556], [6.438, 6.232, 5.141], [10.994, 3.963, 8.232], [1.805, 6.06, 7.315], [9.478, 7.014, 1.051], [4.032, 7.343, 5.03], [4.158, 5.098, 0.62], [1.966, 8.276, 8.327], [3.675, 0.245, 1.188], [5.498, 10.306, 3.017], [2.946, 0.01, 3.878], [2.94, 5.169, 3.39], [1.848, 8.808, 5.312], [6.208, 0.007, 0.438], [3.981, 7.115, 9.924], [10.832, 1.019, 8.416], [4.666, 3.99, 5.426], [1.167, 2.495, 3.467], [4.646, 0.19, 9.061], [9.449, 0.764, 1.483], [6.989, 0.483, 7.32], [2.635, 9.882, 10.175], [10.496, 9.093, 8.867], [4.481, 0.967, 6.086], [8.916, 6.584, 3.904], [10.971, 10.995, 3.9], [6.648, 6.029, 10.78], [5.731, 9.478, 5.388], [8.982, 10.114, 6.929], [0.196, 9.237, 0.609], [8.583, 2.635, 8.425], [2.517, 4.681, 9.528], [8.536, 9.44, 1.208], [5.92, 8.718, 0.074], [9.1, 4.723, 10.332], [5.676, 3.1, 7.757], [2.345, 2.995, 7.113], [10.414, 7.979, 6.287], [9.269, 1.503, 5.998]], "Ta": [[9.002, 0.92, 7.934], [7.518, 10.067, 5.557], [1.575, 1.494, 7.891], [7.219, 5.514, 3.507], [10.704, 10.539, 2.019], [3.342, 3.649, 10.81], [5.503, 7.707, 6.28], [5.356, 1.275, 7.636], [10.74, 2.079, 4.841], [9.134, 8.248, 7.91], [7.592, 9.775, 10.686], [6.094, 4.602, 6.488], [9.241, 4.515, 8.523], [5.072, 6.809, 0.348], [4.873, 9.794, 1.434], [2.567, 6.914, 3.908], [0.36, 7.264, 1.304], [8.908, 2.667, 1.428]]}}, "run_times": ["melt and quench on the learned potential PET-MAD-S 1.6 (with VASP's single points, to correct its pressure), 6 runs (102 to 103 atoms): 2,753 to 5,560 s each on 16 vCPUs (AMD EPYC).", "r²SCAN+rVV10 relaxation in VASP, 6 runs (102 to 103 atoms): 874 to 6,448 s each on 16 vCPUs (AMD EPYC).", "r²SCAN response to a field in VASP, 4 runs (102 to 103 atoms): 1,883 to 3,687 s each on 16 vCPUs (AMD EPYC, Intel Xeon).", "r²SCAN+rVV10 force constants in VASP, 4 runs (102 to 103 atoms): 1,232 to 1,575 s each on 16 vCPUs (AMD EPYC, Intel Xeon).", "r²SCAN+rVV10 elastic constants in VASP, 6 runs (102 to 103 atoms): 2,479 to 7,271 s each on 16 vCPUs (AMD EPYC, Intel Xeon).", "HSE06 levels in VASP, 4 runs (102 to 103 atoms): 252 to 592 s each on 16 vCPUs (AMD EPYC, Intel Xeon).", "r²SCAN optical spectrum in VASP, 4 runs (102 to 103 atoms): 1,300 to 2,788 s each on 16 vCPUs (AMD EPYC, Intel Xeon)."]}